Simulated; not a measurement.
{"formula": "YCrTiO5", "space_group": "Pbam", "property": "refractive index and optical absorption", "method": {"name": "r²SCAN+U by independent particles, moved to HSE06's gap, without excitons, local fields, phonons or spin–orbit coupling", "program": "dft", "known_error": "We have no test on magnets, and in our tests on 54 other crystals with direct gaps over 1.2 eV, it missed the refractive index measured below the gap by 3% on average."}, "notes": ["In a magnet one shift for all transitions is crude, and those within an ion's own shell, which colour many such crystals, are missing.", "The onsets share the error of HSE06's gap. In our tests on 44 magnetic insulators of 3d metals, HSE06 missed the measured gap, mostly an edge of absorption, by 0.7 eV on average, and was usually too wide.", "The remaining notes are on the crystal's structure and ground state.", "In our tests on oxides, the gap in r²SCAN with a U missed measured ones by 0.5 eV on average, and was about as often too wide as too narrow.", "r²SCAN+U can choose the wrong magnetic order, or give one to a crystal that really has none."], "values": {"refractive_index_at_long_wavelengths": 2.11, "electronic_permittivity": 4.47, "refractive_index_at_589_nm": 2.17, "refractive_index_at_589_nm_by_polarisation": {"along a": 2.15, "along b": 2.18, "along c": 2.17}, "birefringence_at_long_wavelengths": 0.033, "birefringence_at_589_nm": 0.037, "abbe_number": 29, "onset_of_direct_absorption_at_1_per_μm_eV": 4.21, "onset_above_band_gap_eV": 0.21, "onset_of_direct_absorption_at_10_per_μm_eV": 4.51, "direct_absorption_at_589_nm_per_μm": 0, "efficiency_of_an_ideal_solar_cell_0.5_μm_thick_by_direct_absorption_percent": 0.0}, "structure": {"cell": {"a": 7.393, "b": 8.529, "c": 5.763}, "sites": [["Y", "4g", 0.1398, 0.3298, 0], ["Cr", "4e", 0, 0, 0.2448], ["Ti", "4h", 0.1184, 0.647, 0.5], ["O", "4f", 0, 0.5, 0.2787], ["O", "4g", 0.1674, 0.0603, 0], ["O", "4h", 0.1563, 0.078, 0.5], ["O", "8i", 0.1105, 0.7894, 0.2468]], "relaxed_in": "r²SCAN+U (U = 1 eV on Cr and 1.4 eV on Ti)", "starting_structure": "a guess, made by putting other elements into another crystal's structure, and relaxing or resizing it with learned potentials"}, "ground_state": {"method": "r²SCAN+U", "program": "dft", "energy_above_hull_meV_per_atom": 0, "magnetic_order": "antiferromagnetic"}, "notes_on_the_results": {"notes": ["Every transition is moved up by 1.26 eV, which makes the least direct gap 4.00 eV, as in HSE06. That is also its band gap.", "The transition across r²SCAN+U's least direct gap, at Γ, is forbidden or nearly so: its Kane energy 2|p|²/m is under 0.01 eV. The first transition at that point whose mean Kane energy is 1 eV or more lies 1.92 eV higher.", "Some polarisation reaches 1 per μm at 4.16 eV, and at 4.26 eV all of them do, a spread of 0.09 eV. By axis, it is first reached at 4.16 eV along a, 4.26 eV along b and 4.22 eV along c.", "Up to 11 eV, the mean ε₂, smoothed, has peaks of 1.8 at 4.8 eV, 5.4 at 7.5 eV and 6.6 at 9.5 eV."]}, "run_times": {"this_property": ["HSE06 single point with band energies (32 atoms, 24 k-points, bands at 4 k-points, spin-polarised): 2.0 min on 16 vCPUs (AMD EPYC).", "r²SCAN+U single point with independent-particle optics, 2 runs (32 atoms, 120 k-points, spin-polarised): 1.9 min (1 k-point for the optics, 107 empty bands) and 33 min (144 empty bands) on 16 vCPUs (AMD EPYC).", "Together these used 9.8 vCPU-hours."]}}